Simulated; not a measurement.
{"formula": "Nd2CuO4", "space_group": "I4/mmm", "property": "a calculation that gave no result", "of": {"calculation": "the spins' linear response", "settings": {"transition": "Néel", "functional": "r2SCAN"}}, "method": {"name": "the spins' linear response, for the crystal as relaxed in r²SCAN+U (U = 3 eV on Cu)", "program": "our DFT code"}, "notes": ["The remaining notes are on the crystal's structure and ground state.", "Nd is calculated as trivalent, with its 4f electrons held in the core, so their moment and levels are left out. Its PAW file is pslibrary's, regenerated with an added f projector that was set by agreement with VASP.", "In our tests on ten oxides and oxychlorides of divalent Cu, the gap in r²SCAN with a U missed measured ones by 0.4 eV on average, and was from 1.0 too narrow to 0.4 too wide.", "r²SCAN+U can choose the wrong magnetic order, or give one to a crystal that really has none."], "caution": "The crystal's structure or ground state is in some doubt; see the notes after the results.", "structure": {"cell": {"a": 3.957, "c": 12.244}, "sites": [["Nd", "4e", 0, 0, 0.351], ["Cu", "2a", 0, 0, 0], ["O", "4c", 0, 0.5, 0], ["O", "4d", 0, 0.5, 0.25]], "relaxed_in": "r²SCAN+U (U = 3 eV on Cu)", "starting_structure": "a measured one from the Crystallography Open Database"}, "ground_state": {"method": "r²SCAN+U", "program": "our DFT code", "energy_above_hull_meV_per_atom": 0, "magnetic_order_without_4f_moments": "antiferromagnetic"}, "notes_on_the_results": {"notes": ["The calculation in r²SCAN gave no ordering temperature. The response leaves out the U with which the crystal was relaxed. The response couldn't be completed, as happens where a moment dies on the finer mesh or the state is unstable, so there are no values.", "The remaining notes are on the crystal's structure and ground state.", "Learned potentials relaxed some other structures of this formula and put them higher, and DFT didn't calculate them, so one may still be lower."]}, "run_times": {"this_calculation": ["Our DFT code, r²SCAN single point (14 atoms, 96 k-points, spin-polarised, light settings): 25 s on 4 vCPUs (AMD EPYC).", "Our DFT code, r²SCAN single point with exchange couplings, stopped by an error (14 atoms, 162 k-points, spin-polarised): 99 s on 16 vCPUs (AMD EPYC).", "Together these used 28 vCPU-minutes."]}}